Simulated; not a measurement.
{"formula": "Ga2Te5", "space_group": "C2/m", "property": "effective masses", "method": {"name": "r²SCAN+rVV10 without spin–orbit coupling or phonons, as the bare bands' conductivity masses, averaged over each edge's carriers at 300 K", "program": "The DFT code and BoltzTraP2 26.3.1", "known_error": "In our tests against HSE06 with spin–orbit coupling, r²SCAN's mean masses were 8% off for the electrons of 12 semiconductors and 13% off for the holes of nine, which were mostly too light."}, "notes": ["A carrier's mass is the harmonic mean over directions.", "The distance to the next band is the least at one k-point, among the states within 0.1 eV of the edge.", "Spin–orbit coupling on its heavy atoms can change the masses markedly.", "Coordinates of k are in the reciprocal axes of the conventional cell.", "The remaining notes are on the crystal's structure and ground state.", "Without spin–orbit coupling, a narrow gap in r²SCAN+rVV10 of a compound of Sb, Te, Hg or Tl can be too wide as well as too narrow."], "caution": "The crystal's structure or ground state is in some doubt; see the notes after the results.", "values": {"electron_mass_mₑ": 0.42, "electron_masses_by_direction_mₑ": {"at 14° from a": 0.24, "along b": 0.36, "at 14° from the normal to the ab plane": 5.2}, "electron_mass_within_layers_mₑ": 0.58, "electron_density_of_states_mass_mₑ": 0.93, "effective_density_of_conduction_states_at_300_K_per_cm3": 2.3e+19, "conduction_bottom_at": "zone-boundary point k = (1, 0, −0.5)", "distance_to_the_next_conduction_band_eV": 0.78, "hole_mass_mₑ": 0.36, "hole_masses_by_direction_mₑ": {"along b": 0.18, "at 21° from c": 0.48, "at 21° from the normal to the bc plane": 2.4}, "hole_mass_within_layers_mₑ": 0.31, "hole_density_of_states_mass_mₑ": 0.92, "effective_density_of_valence_states_at_300_K_per_cm3": 2.2e+19, "valence_top_at": "near k = (0.07, 0.18, −0.02)", "distance_to_the_next_valence_band_eV": 0.36}, "structure": {"cell": {"a": 13.363, "b": 4.172, "c": 9.955, "beta": 126.14}, "sites": [["Ga", "4i", 0.3773, 0, 0.5954], ["Te", "2a", 0, 0, 0], ["Te", "4i", 0.1819, 0, 0.6084], ["Te", "4i", 0.4085, 0, 0.1226]], "relaxed_in": "r²SCAN+rVV10", "starting_structure": "a calculated one from the Alexandria database"}, "ground_state": {"method": "r²SCAN+rVV10", "program": "dft", "energy_above_hull_meV_per_atom": 7, "magnetic_order": "none"}, "notes_on_the_results": {"notes": ["The remaining notes are on the crystal's structure and ground state.", "The crystal lies 7 meV per atom above another structure of this formula, one from the Materials Project in space group I4/m."]}, "run_times": {"this_property": ["r²SCAN+rVV10 single point with band energies, 5 runs (7 atoms, 108 k-points): from 5 s (bands at 69 k-points) to 13 s (bands at 320 k-points) on 16 vCPUs (AMD EPYC), summing to 51 s.", "r²SCAN+rVV10 single point with band energies, 2 runs (7 atoms, 108 k-points): 9 s (bands at 2 k-points) and 10 s (bands at 8 k-points) on 4 vCPUs (AMD EPYC).", "BoltzTraP2, band interpolation and Boltzmann transport (7 atoms, 3 bands, 593 irreducible k-points): 25 s on 4 vCPUs (Intel Xeon).", "Together these used 17 vCPU-minutes."]}}